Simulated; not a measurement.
{"formula": "Y2Pt3ZnSn4", "space_group": "P-4m2", "property": "optical response and colour of a metal", "method": {"name": "r²SCAN", "program": "dft", "known_error": "In our tests on 21 metals, its reflectance near 633 nm missed the measured one by 4 percentage points in the median, but by 19 to 28 in copper, TiN and AuAl₂, and in an earlier test by 38 in VN."}, "notes": ["The spectrum is that of independent particles, without local fields or spin–orbit coupling. The free electrons' damping isn't calculated, but taken as 0.1 eV. The transitions between bands are smeared by 0.1 eV, and their lifetimes, which would smooth peaks and dips, are left out.", "A reflectance is a flat surface's at normal incidence, and the colour is that of its mirror reflection in daylight. They and ε are means over polarisations. The film is free-standing and has that mean ε, and the sunlight is AM1.5G. The sphere is far smaller than the wavelength, and a value for a range is a mean over photon energy.", "The lowest plasmon is taken as the first energy at which ε₁ rises through zero with an ε₂ under 2, or under 5 if that zero is sharp. The strongest peak of energy loss can lie far higher. Over 8 eV ε₁ often grazes zero, so the plasmon can be many eV wide, and another zero could have counted. Its energy hasn't been tested against measurement.", "The remaining notes are on the crystal's structure and ground state.", "r²SCAN puts grey tin, the reference for Sn, about 0.1 eV per atom too far below white tin, the metal (against the real difference in Mehl et al., arXiv:2010.07168). So a metal's formation energy can be about 0.1 eV too high for each Sn atom, as our fit to measured intermetallics also finds, with a wide scatter. That changes its energy above the hull only where elemental Sn is a competing phase."], "structure": {"cell": {"a": 4.329, "c": 11.5}, "sites": [["Y", "2g", 0, 0.5, 0.2391], ["Pt", "1a", 0, 0, 0], ["Pt", "2g", 0, 0.5, 0.6392], ["Zn", "1b", 0.5, 0.5, 0], ["Sn", "1c", 0.5, 0.5, 0.5], ["Sn", "1d", 0, 0, 0.5], ["Sn", "2g", 0, 0.5, 0.8632]], "relaxed_in": "r²SCAN", "starting_structure": "a guess, made by putting other elements into a known structure and scaling its cell"}, "values": {"unscreened_plasma_energy_of_free_electrons_eV": 4.5, "least_unscreened_plasma_energy_over_polarisations_eV": 3.9, "polarisation_of_plasmon_and_onset": "across c", "lowest_plasmon_eV": 14.2, "interband_onset_eV": null, "reflectance_percent": {"450 nm": 47, "550 nm": 49, "633 nm": 48, "650 nm": 47}, "permittivity_at_633_nm": {"ε1": 4.2, "ε2": 17}, "interband_ε2": {"0.5 eV": 41, "0.75 eV": 35, "1 eV": 21, "1.25 eV": 16, "1.5 eV": 15, "2 eV": 17, "3 eV": 14, "5 eV": 7.3}, "colour_CIELAB": {"L*": 75, "a*": -1, "b*": 1, "C*": 2}, "sunlight_absorbed_by_an_opaque_piece_percent": 45, "daylight_through_a_10_nm_film_percent": 26, "width_of_hyperbolic_range_eV": 0.0, "absorption_of_a_small_sphere_in_water_um2_per_um3": {"400 to 700 nm": 15, "700 to 1350 nm": 7.8}, "mean_interband_ε2_from_800_to_2500_nm": 25}, "ground_state": {"method": "r²SCAN", "program": "dft", "energy_above_hull_meV_per_atom": 115, "magnetic_order": "none"}, "notes_on_the_results": {"notes": ["The free electrons' plasma energy is 4.50 eV (4.8 across c and 3.9 along c). The plasmon is given for light polarised across c, where the crystal conducts best. That polarisation's ε₁ first rises through zero at 1.43 eV, but with an ε₂ of 16 that is too damped to count as a plasmon. The lowest zero that is sharp, or has little loss, is the plasmon at 14.20 eV.", "For light polarised across c, the ε₂ of the transitions between bands is already over 1 at 0.3 eV, the lowest energy that is looked at, so no onset is given. A clear window, in which it stays under 1 just above the plasmon, is looked for only where the plasmon lies under 5 eV.", "At 633 nm, depending on the polarisation, it reflects 49% across c and 45% along c, a contrast of 5 points by the unrounded values.", "The absorption of a small sphere of it in water has no strong, clear peak between 0.5 and 5 eV, but rises to 62 μm² per μm³ by 5 eV. The sphere's plasmon needs ε₁ near −3.5 and a small ε₂.", "From 4.98 eV to 5.47 eV, ε₁ is negative for one polarisation and positive for another, and that is the widest of several such stretches. But to count as hyperbolic it has to be larger in size than ε₂ in both, and no such range is 0.05 eV wide. Within that stretch it comes nearest at 5.16 eV, where ε is 0.31 + 7.4i across c and −1.5 + 7.5i along c."]}, "run_times": {"this_property": ["r²SCAN single point with independent-particle optics (10 atoms, 294 k-points, 147-point k-mesh for the optics, 161 bands, k·p interpolation between the k-points): 67 s on 4 vCPUs (AMD EPYC)."]}}